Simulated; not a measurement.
{"formula": "Co2VTe6", "space_group": "C2/m", "property": "magnetic ground state among collinear orders", "method": {"name": "r²SCAN+rVV10", "program": "dft", "known_error": "On metals of V to Ni other than oxides and halides in our tests, it told rightly whether a magnet has a net moment or is an antiferromagnet in 82 of 96, made strong magnets' net moments 14% too large on average, and gave moments to 13 of 22 that have no magnetic order. Its competing phases and elements may have used any of our builds. Put on one zero, their energies agreed within 0.13 meV per atom in nine of ten, but about one magnetic run in fifty ended in another state."}, "notes": ["The moments are spins alone, and a site's is that within a sphere whose radius is about 0.4 of its atom's shortest bond.", "A label such as Te1 counts that element's sites, in the structure's order.", "The values with spin–orbit coupling rest on a further run, with no atom moved and the spins started along c. All the others leave it out.", "Plain r²SCAN's moments in the antiferromagnetic metals that we tested were about right where the measured ones are large, but 1 to 2 μB too high where those are about 2 μB or less. Plain r²SCAN also gives moments, small or large, to many metals that have no magnetic order."], "caution": "Some of these results are doubtful; see the notes after them.", "values": {"magnetic_order": "antiferromagnetic", "kind_of_order_is_decided_in_this_method": true, "net_moment_μB_per_formula_unit": 0.0, "site_moments_μB": {"Co": [0.12, -0.12], "V": [1.43, -1.43], "Te1": [0.03, -0.03]}, "with_spin_orbit": {"sizes_of_spin_moments_μB": {"V": 1.44}}, "without_it_on_the_same_k_points": {"sizes_of_spin_moments_μB": {"V": 1.43}}, "list_of_orders": [{"order": "the ground state's order (spins opposed in all of the V–V pairs at 3.68 Å, half at 6.79 Å and half at 9.40 Å)", "energy_meV_per_magnetic_atom": -10.7}, {"order": "spins opposed in none of the V–V pairs at 3.68 Å, none at 6.79 Å and all at 9.40 Å", "energy_meV_per_magnetic_atom": -1.2}, {"order": "parallel spins", "energy_meV_per_magnetic_atom": 0}, {"order": "spins opposed in none of the V–V pairs at 3.68 Å, all at 6.79 Å and none at 9.40 Å", "energy_meV_per_magnetic_atom": 5.7}]}, "structure": {"cell": {"a": 13.098, "b": 3.672, "c": 10.397, "beta": 118.87}, "sites": [["Co", "4i", 0.3435, 0, 0.6812], ["V", "2a", 0, 0, 0], ["Te", "4i", 0.0048, 0, 0.2606], ["Te", "4i", 0.3099, 0, 0.4179], ["Te", "4i", 0.3286, 0, 0.9156]], "relaxed_in": "r²SCAN+rVV10", "starting_structure": "a calculated one from the Alexandria database"}, "ground_state": {"method": "r²SCAN+rVV10", "program": "dft", "energy_above_hull_meV_per_atom": 82}, "notes_on_the_results": {"notes": ["By their coarse meshes of k-points, the list's energies can be several meV off.", "Spins are opposed in all of the V–V pairs at 3.67 Å. The spins form alternating (1 1 −1) layers, 3.4 Å apart.", "This is the lowest state found from 22 collinear starts. The list's distances and energies, per V, are from rougher runs with fewer k-points, on the structure relaxed from parallel spins. With the two compared states relaxed and with the full k-points, this state lies 14.9 meV per V below parallel spins. The list leaves out further states, from +6.5 up.", "In its magnetic order, a distortion strains the crystal by up to 1.2% and shifts atoms by up to 0.05 Å, which is averaged out in the structure that is given."]}}